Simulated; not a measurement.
{"formula": "CeVO4", "space_group": "I4_1/amd", "property": "lattice thermal conductivity", "of": {"temperature_K": 600}, "method": {"name": "the phonons' Boltzmann equation with three-phonon, four-phonon and isotope scattering but none by spins, and wave-like tunnelling between branches, on forces from r²SCAN+U", "program": "The DFT code, phono3py 4.13 and FourPhonon 1.3, with our own scripts for the force constants", "known_error": "In our test of r²SCAN near 300 K on 44 crystals that are bonded in three dimensions, it lay typically 13% above single crystals' measured values and 50% above polycrystals', and one in ten was off by a factor of 2. None of those was a metal or a magnet, or held hydrogen."}, "notes": ["The conductivity is a mean over directions, for the perfect lattice as it is at 0 K, whether or not that survives to this temperature.", "The force constants were fitted to the forces in 76 randomly displaced supercells, with Born charges found by perturbation theory with PBEsol+U, on the crystal as relaxed in that, with a U of 4 eV on Ce and 2.4 eV on V.", "The forces are those of the antiferromagnetic state that was calculated, at 0 K. Heat that the spins carry is left out, and so is their scattering of phonons. That scattering would lower the lattice's part, above all where the spins are disordered. In our test at 300 K, MnF₂, MnO and MnTe, and NiO and Fe₂O₃ with a U, came out at 0.7 to 1.4 times their measured conductivities, but Cr₂O₃ at 3.4 times.", "The strongest bonds set the cubic forces' share, which says little of a loosely held atom.", "The carriers' medians are weighted by the heat that each mode carries, and that of the free path needn't be the product of the other two. These medians follow whichever modes still carry the heat, so more scattering can raise them.", "Branches are counted from the lowest at each wavevector.", "The phonons' mesh has 686 wavevectors, and a listed mode's share of the heat is that of all its equivalent wavevectors together. The modes nearest Γ also stand for the longer waves that the mesh misses, so their shares, and those of the lowest frequencies, depend on the mesh.", "Tunnelling between branches is in the conductivity, and is left out of the shares of the heat and of the medians.", "The heat capacity and the diffusivity too are the vibrations' alone.", "Wavevectors q are in the reciprocal axes of the conventional cell.", "The remaining notes are on the crystal's structure and ground state.", "In our tests on UO₂, CeO₂ and CeF₃, the gap in r²SCAN+U was about 1 to 3 eV too narrow (against the measured gaps in Chen and Kaltsoyannis, J. Phys. Chem. C 126, 11426, 2022; Lukens et al., Chemical Science, 2023; and Itoh et al., Journal of Luminescence, 2009).", "r²SCAN+U can choose the wrong magnetic order, or give one to a crystal that really has none."], "caution": "Some of these results are doubtful; see the notes after them.", "structure": {"origin_choice": 2, "cell": {"a": 7.409, "c": 6.483}, "sites": [["Ce", "4a", 0, 0.75, 0.125], ["V", "4b", 0, 0.25, 0.375], ["O", "16h", 0, 0.0718, 0.2065]], "relaxed_in": "r²SCAN+U (U = 1 eV on Ce and 1 eV on V)", "starting_structure": "a measured one from the Crystallography Open Database"}, "values": {"conductivity_W_per_m_K": 4.0, "conductivity_by_axis_W_per_m_K": {"a": 3.5, "b": 3.5, "c": 5.0}, "isotopically_pure_conductivity_W_per_m_K": 4.0, "conductivity_in_100_nm_grains_W_per_m_K": 3.2, "conductivity_by_axis_within_one_100_nm_grain_W_per_m_K": {"a": 2.8, "b": 2.8, "c": 4.0}, "frequency_below_which_heat_is_carried_in_100_nm_grains_cm-1": {"50%": 69, "90%": 266}, "percent_of_heat_by_the_lowest_three_branches_in_100_nm_grains": 72, "lattice_thermal_diffusivity_mm2_per_s": 1.5, "isochoric_heat_capacity_MJ_per_m3_K": 2.56, "heat_carriers": {"median_free_path_nm": 16, "median_speed_km_per_s": 3.2, "median_lifetime_ps": 4.3, "percent_of_heat_capacity_that_carries_half_the_heat": 1.3}, "frequency_below_which_heat_is_carried_cm-1": {"50%": 63, "90%": 174}, "percent_of_heat_by_frequency_cm-1": {"0 to 50": 34, "50 to 100": 42, "100 to 150": 10, "150 to 200": 5, "200 to 250": 1, "250 to 300": 2, "300 to 350": 2, "over 350": 5}, "percent_of_heat_by_branch": {"1": 33, "2": 26, "3": 18, "4": 1, "5": 2, "6": 2, "7 to 36": 17}, "modes_that_carry_the_most_heat": [{"branch": 3, "at": "q = (1/7, 0, 1/7)", "equivalent_wavevectors": 8, "frequency_cm-1": 65, "speed_km_per_s": 6.8, "lifetime_ps": 6.7, "percent_of_heat": 3.9}, {"branch": 1, "at": "q = (1/7, 0, 1/7)", "equivalent_wavevectors": 8, "frequency_cm-1": 22, "speed_km_per_s": 2.5, "lifetime_ps": 38, "percent_of_heat": 3.0}, {"branch": 2, "at": "q = (1/7, 0, 0)", "equivalent_wavevectors": 4, "frequency_cm-1": 18, "speed_km_per_s": 2.8, "lifetime_ps": 54, "percent_of_heat": 2.8}, {"branch": 3, "at": "q = (1/7, 1/7, 1/7)", "equivalent_wavevectors": 8, "frequency_cm-1": 70, "speed_km_per_s": 6.4, "lifetime_ps": 6.2, "percent_of_heat": 2.8}, {"branch": 2, "at": "q = (1/7, 0, 1/7)", "equivalent_wavevectors": 8, "frequency_cm-1": 39, "speed_km_per_s": 4.2, "lifetime_ps": 11, "percent_of_heat": 2.5}, {"branch": 3, "at": "q = (1/7, 0, 0)", "equivalent_wavevectors": 4, "frequency_cm-1": 41, "speed_km_per_s": 6.2, "lifetime_ps": 9.7, "percent_of_heat": 2.4}, {"branch": 1, "at": "q = (2/7, 1/7, 1/7)", "equivalent_wavevectors": 16, "frequency_cm-1": 45, "speed_km_per_s": 4.0, "lifetime_ps": 7.5, "percent_of_heat": 2.2}, {"branch": 3, "at": "q = (0, 0, 1/7)", "equivalent_wavevectors": 2, "frequency_cm-1": 58, "speed_km_per_s": 7.7, "lifetime_ps": 8.5, "percent_of_heat": 2.0}], "heat_capacity_weighted_anharmonic_linewidth_percent_of_frequency": 4.0, "cubic_forces_at_classical_thermal_displacements_percent_of_harmonic": 20, "four_phonon_percent_of_heat_carrying_phonons_scattering": 13, "tunnelling_percent_of_conductivity": 10}, "ground_state": {"method": "r²SCAN+U", "program": "dft", "energy_above_hull_meV_per_atom": 0, "magnetic_order": "antiferromagnetic", "kind_of_order_is_decided_in_this_method": false}, "notes_on_the_results": {"notes": ["The conductivity would be 19% higher without four-phonon scattering, and 1% higher in the relaxation-time approximation.", "Our own correction for the longest sound waves, which phono3py's mesh samples poorly, gives 10% of the conductivity.", "The grains' walls are taken to scatter every phonon. The conductivity in grains includes 0.41 W/(m K) of tunnelling, which was calculated again with the walls' scattering added to the modes' widths. The values by axis within one grain include tunnelling.", "Tunnelling isn't calculated again for the mean values without four-phonon scattering and with one isotope of each element, but is held at 0.41 W/(m K).", "By the fitted force constants, the lowest optical mode at Γ is 86 cm⁻¹, moving the atoms mostly perpendicular to c, with 100% of its kinetic energy on O; and the lowest mode of the waves that double the cell, at the zone-boundary point q = (0, 0, 1), is 37 cm⁻¹, moving the atoms mostly perpendicular to c, with 61% of its kinetic energy on Ce, 21% on O and 18% on V. Under 40 cm⁻¹ the fit can be off by tens of cm⁻¹, and can hide a weak instability. A mode can be low because its atoms are heavy, so these shares needn't show which atom is held most loosely.", "The fitted force constants give no imaginary phonon.", "Its harmonic spectrum, by frozen waves, isn't settled, since shifts of the atoms by about 0.003 Å changed the energy or the moments by more than harmonic forces allow. So its stability isn't known, and the same may have spoilt the numbers here.", "The remaining notes are on the crystal's structure and ground state.", "The magnetic order is undecided, since the lowest states are too close to rank with confidence.", "The gap depends on the order: in r²SCAN+U and on the same k-points, another state, with a net moment of 1.0 μB per formula unit, has a gap that is 0.06 eV narrower."]}, "run_times": {"this_property": ["Drawing of randomly displaced supercells: 1 s on 4 vCPUs (AMD EPYC).", "r²SCAN+U single point, 78 runs (spin-polarised): from 8.0 min (36 atoms, 12 k-points) to 63 min (60 atoms, 2×2×2 k-mesh) on 16 vCPUs, summing to 32 h.", "r²SCAN+U single point, 2 runs (60 atoms, 16 k-points, spin-polarised): 25 to 26 min each on 32 vCPUs (AMD EPYC).", "PBEsol+U single point, 5 runs (12 atoms, spin-polarised): from 10 s (3×3×3 k-mesh, light settings) to 50 s (6×6×6 k-mesh) on 4 vCPUs (AMD EPYC), summing to 1.8 min.", "PBEsol+U search for the lowest filling of the orbitals, 2 runs (12 atoms, 3×3×3 k-mesh, spin-polarised, light settings): 11 to 40 s each on 4 vCPUs (AMD EPYC).", "PBEsol+U relaxation (12 atoms, 45 k-points, spin-polarised, 5 steps): 35 s on 4 vCPUs (AMD EPYC).", "PBEsol+U single point with band energies, 2 runs (12 atoms, 6×6×6 k-mesh, spin-polarised): 37 s (bands at 16 k-points) and 66 s (bands at 60 k-points) on 4 vCPUs (AMD EPYC).", "PBEsol+U DFPT permittivity and Born charges with their ground state (12 atoms, 5×5×5 k-mesh, 6×6×6 k-mesh for the field's response in a reduced basis, 800-point k-mesh for the sum of the electric susceptibility, spin-polarised): 2.5 min on 16 vCPUs (AMD EPYC).", "phono3py and FourPhonon, phonon Boltzmann transport with three-phonon scattering and randomly sampled four-phonon processes, after a fit of force constants to given forces (12 atoms, 686 three-phonon q-points): 3.6 min on 16 vCPUs (AMD EPYC).", "Together these used 541 vCPU-hours."]}}